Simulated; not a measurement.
{"formula": "LiCeBiS4", "space_group": "Imma", "property": "relaxed structure and formation energy", "method": {"name": "r²SCAN+rVV10", "program": "dft", "known_error": "On compounds with a large volume per atom in our tests, it missed measured formation enthalpies by 0.06 eV per atom and volumes by 1.7% on average. Its competing phases and elements may have used any of our builds. Put on one zero, their energies agreed within 0.13 meV per atom in nine of ten, but about one magnetic run in fifty ended in another state."}, "notes": ["A learned potential took the relaxation's first steps, and DFT finished it. No distortion of lower symmetry was looked for, except any that an order of spins or orbitals brings, so the crystal may be unstable against one.", "The values with spin–orbit coupling rest on a further run, with no atom moved. All the others leave it out. In our tests on four compounds of Pb, formation energies lay 0.12 eV per atom below measured enthalpies on average without the coupling, and 0.03 below with it.", "The hull is built from a list of measured and predicted phases of these elements, in the same method. Most of those were relaxed by a learned potential and then loosely by DFT, which in a few left the potential's cell as it was.", "Without spin–orbit coupling, which lowers free atoms of Tl, Pb, Bi and Po, the cohesive energy is too high.", "A label such as S1 counts that element's sites, in the structure's order.", "The formation energy is relative to bcc Li, fcc Ce, rhombohedral Bi and orthorhombic S₈.", "Our list of phases has no other structure of this formula, so none was compared.", "r²SCAN leaves the 4f electron of trivalent Ce at the Fermi level, which can make an insulator a metal. A partly filled 4f shell has several states in r²SCAN, and a calculation can end in one that is up to 0.1 eV per atom above the lowest.", "With spin–orbit coupling a gap in r²SCAN+rVV10 is usually too narrow, so it needn't be nearer the real one than the gap without."], "caution": "Some of these results are doubtful; see the notes after them.", "structure": {"cell": {"a": 7.891, "b": 8.119, "c": 11.293}, "sites": [["Li", "4e", 0, 0.25, 0.6276], ["Ce", "4a", 0, 0, 0], ["Bi", "4c", 0.25, 0.25, 0.25], ["S", "8h", 0, 0.0047, 0.2394], ["S", "8i", 0.2339, 0.25, 0.002]], "relaxed_in": "r²SCAN+rVV10", "before_relaxation": {"source": "a calculated one from the Alexandria database", "space_group": "Imma", "cell": {"a": 7.993, "b": 8.189, "c": 11.381}, "sites": [["Li", "4e", 0, 0.25, 0.627], ["Ce", "4a", 0, 0, 0], ["Bi", "4c", 0.25, 0.25, 0.25], ["S", "8h", 0, 0.006, 0.2386], ["S", "8i", 0.2308, 0.25, 0.0019]]}}, "values": {"formation_energy_eV_per_atom": -1.324, "energy_above_hull_meV_per_atom": 59, "cohesive_energy_eV_per_atom": 4.3, "band_gap_eV": 0.88, "gap_is_direct": true, "least_direct_gap_eV": 0.88, "density_g_per_cm3": 4.45, "volume_Å3_per_atom": 25.84, "magnetic_order": "none", "formation_energy_with_spin_orbit_eV_per_atom": -1.275, "band_gap_with_spin_orbit_eV": 0.75, "least_direct_gap_with_spin_orbit_eV": 0.75, "dimensions_of_bonding": 3, "is_polar": false, "nearest_neighbours_Å": {"Li–S": 2.56, "Ce–S": 2.7, "Bi–S": 2.8}, "neighbours": {"Li": "4 S at 2.56 Å [LiS₄ tetrahedron]", "Ce": "6 S (2 at 2.70 and 4 at 2.74 Å) [CeS₆ octahedron, angles 85 to 95°]", "Bi": "6 S (2 at 2.80 and 4 at 2.81 Å) [BiS₆ octahedron, angles 86 to 94°]", "S1": "1 Li at 2.56 Å, 1 Ce at 2.70 Å and 2 Bi at 2.81 Å", "S2": "1 Li at 2.56 Å, 2 Ce at 2.74 Å and 1 Bi at 2.80 Å"}, "shortest_distances_of_other_pairs_Å": {"Bi–Bi": 3.95, "Ce–Bi": 4.0}, "lowest_mixture_of_other_formulas": [{"formula": "LiBiS2", "space_group": "R-3m", "share_of_atoms": 0.571, "formation_energy_eV_per_atom": -0.868, "structure_is_from": "the Materials Project"}, {"formula": "CeS2", "space_group": "P2_1/c", "share_of_atoms": 0.429, "formation_energy_eV_per_atom": -2.07, "structure_is_from": "the Materials Project"}], "energy_above_that_mixture_meV_per_atom": 59}, "notes_on_the_results": {"notes": ["Through its 4 S, Li shares corners with 6 Ce and 6 Bi. Through its 6 S, Ce shares edges with 2 Ce and 4 Bi, and corners with 6 Li. Through its 6 S, Bi shares edges with 4 Ce and 2 Bi, and corners with 6 Li.", "No moments survive from a start with parallel spins.", "The band gap is direct, at the zone-boundary point k = (0, 0, 1). The conduction bands are as low at the zone-boundary point k = (0.5, 0, 0.5), to within 0.01 eV. Here k is in the reciprocal axes of the conventional cell.", "Spin–orbit coupling changes the gap by at most a third, and on average narrows the direct gaps by under a third of the least one, so the bands are taken not to be inverted by it.", "Spin–orbit coupling narrows the gap in r²SCAN+rVV10 little, if at all. In our tests on such compounds of Pb, Bi or Po, that gap was typically 20 to 30% narrower than HSE06's, which may itself be too wide.", "Its Ce comes out tetravalent, with no moment, which is doubtful in a compound without N, O, F or Cl: in our tests Ce was trivalent in all 30 such compounds that had a gap and a measured structure, though most of their formulas ask for that. So the real crystal, if it exists, may have moments on Ce, and then a narrower gap or none, whatever the method's usual error."]}, "run_times": {"relaxation_and_ground_state": ["The learned potential PET-MAD, first guess at the structure, which DFT may not use (14 atoms): 12 s on 4 vCPUs (AMD EPYC).", "r²SCAN+rVV10 single point, 3 runs (14 atoms): from 13 s (45 k-points) to 23 s (3×3×3 k-mesh, spin-polarised) on 4 vCPUs (Intel Xeon), summing to 56 s.", "r²SCAN+rVV10 single point (14 atoms, 128 k-points): 9 s on 16 vCPUs (Intel Xeon).", "r²SCAN+rVV10 relaxation (14 atoms, 72 k-points, 5 steps): 10 s on 16 vCPUs (Intel Xeon).", "r²SCAN+rVV10 single point with band energies, 2 runs (14 atoms, 4×4×4 k-mesh): 6 s (bands at 33 k-points) and 19 s (bands at 77 k-points) on 16 vCPUs.", "r²SCAN+rVV10+SOC single point with band energies, 2 runs (14 atoms, 45 k-points): 9 s (bands at 10 k-points) and 20 s (with a search for the band edges over many further k-points) on 16 vCPUs.", "Together these used 24 vCPU-minutes."]}}